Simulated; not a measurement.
{"formula": "Zr6In2N", "space_group": "Fm-3m", "property": "magnetic moments under pressure", "method": {"name": "r²SCAN, from cells of slightly less and more volume with the shape and atoms relaxed, at 0 K", "program": "dft", "known_error": "In our tests of r²SCAN on three strongly magnetic metals, the net moment's fall with pressure was within 12% of the measured one in two of them, but three times too small in YFe₂, and in 29 crystals whose d ln m/d ln V was 1 or more, another meta-GGA found no magnetic order in half, and typically differed by a factor of two in the rest."}, "caution": "Some of these results are doubtful; see the notes after them.", "structure": {"cell": {"a": 9.006}, "sites": [["Zr", "24e", 0.2526, 0, 0], ["In", "8c", 0.25, 0.25, 0.25], ["N", "4a", 0, 0, 0]], "relaxed_in": "r²SCAN", "starting_structure": "a calculated one from the Alexandria database"}, "values": {"log_moment_slope_with_log_volume": 0.25, "hydrostatic_bulk_modulus_GPa": 120}, "ground_state": {"method": "r²SCAN", "program": "dft", "energy_above_hull_meV_per_atom": 79, "magnetic_order": "ferromagnetic", "kind_of_order_is_decided_in_this_method": false}, "notes_on_the_results": {"notes": ["With 2% less and more volume (steps of 0.02 in ln V), and the shape and atoms relaxed, in the same magnetic order, the pressure changes by +2.48 and −2.30 GPa, which is a bulk modulus of 120 GPa.", "The integral of the spin density's size, which is 0.12 μB per atom, changes by −0.53% when squeezed and by +0.48% when stretched, so d ln m/d ln V is 0.25. The net moment changes by +0.001 and −0.001 μB per formula unit.", "Its elastic constants didn't settle whether the structure is mechanically stable, and these results are for it with its symmetry kept.", "The remaining notes are on the crystal's structure and ground state.", "The magnetic order is undecided, since the lowest states are too close to rank with confidence. DFT often gives a metal weak moments that the real one lacks, so this one's may not be real."]}, "run_times": {"this_property": ["r²SCAN relaxation in a fixed cell, 3 runs (9 atoms, 8×8×8 k-mesh, spin-polarised, 3 steps): 12 to 17 s each on 16 vCPUs (AMD EPYC), summing to 43 s."]}}